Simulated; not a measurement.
{"formula": "Ca3Fe2Mo2O12", "space_group": "P1", "property": "magnetic ordering temperature, exchange couplings and magnons", "method": {"name": "r²SCAN linear response, with a classical Monte Carlo", "program": "The DFT code and UppASD 6.0.2", "known_error": "On insulators it came within a fifth of the measured ordering temperature for 10 of 16 in our first test, but within a quarter for only 3 of 11 in a second, where it gave 0.5 to 5 times the measured one."}, "notes": ["These values belong to the calculated collinear order, which may well not be the real one, and another order would have others.", "The spins are turned slightly, with all the electrons free to relax, and the energy is mapped on E = −Σ J e·e over pairs of unit vectors, so a positive J favours parallel spins.", "The response is on a k-mesh of 48 points, with 392 empty bands and a smearing of 0.05 eV.", "The response leaves out the U with which the crystal was relaxed.", "The model leaves out anisotropy, which can hold a collinear order against a small gain.", "The Curie–Weiss temperature is much rougher than an ordering temperature, and can have the wrong sign where couplings compete.", "A coupling's neighbours are the number of such pairs that an atom of its first site has, on average.", "With the same couplings, quantum spins S would have mean-field and Curie–Weiss temperatures (S + 1)/S times as large as these classical ones.", "For Cr, Mn, Fe and Ni, r²SCAN's couplings are about 1.1 to 1.7 times too strong (judging by Alaei et al., arXiv:2504.15764). Classical spins order too low, which partly hides that in the temperature.", "An element's sites are numbered as they come in the structure.", "The remaining notes are on the crystal's structure and ground state.", "In our tests on oxides, the gap in r²SCAN with a U missed measured ones by 0.5 eV on average, and was about as often too wide as too narrow.", "r²SCAN+U can choose the wrong magnetic order, or give one to a crystal that really has none."], "caution": "Some of these results are doubtful; see the notes after them.", "structure": {"cell": {"a": 5.351, "b": 5.462, "c": 7.679, "alpha": 89.8, "beta": 89.77, "gamma": 89.8}, "sites": [["Ca", "1a", 0, 0, 0], ["Ca", "1a", 0.0155, 0.0912, 0.4982], ["Ca", "1a", 0.4937, 0.6022, 0.498], ["Fe", "1a", 0.004, 0.5546, 0.2536], ["Fe", "1a", 0.502, 0.0622, 0.7427], ["Mo", "1a", 0.0006, 0.5444, 0.7623], ["Mo", "1a", 0.5115, 0.0613, 0.2349], ["O", "1a", 0.0785, 0.5573, 0.9915], ["O", "1a", 0.2119, 0.8288, 0.7073], ["O", "1a", 0.2216, 0.8461, 0.2855], ["O", "1a", 0.2877, 0.341, 0.6923], ["O", "1a", 0.3052, 0.3264, 0.2998], ["O", "1a", 0.4289, 0.0713, 0.003], ["O", "1a", 0.5842, 0.0267, 0.4927], ["O", "1a", 0.7156, 0.7765, 0.2106], ["O", "1a", 0.7312, 0.7516, 0.7804], ["O", "1a", 0.8055, 0.2444, 0.2138], ["O", "1a", 0.823, 0.2443, 0.7802], ["O", "1a", 0.9215, 0.5286, 0.5011]], "relaxed_in": "r²SCAN+U (U = 2.5 eV on Fe and 2.7 eV on Mo)", "starting_structure": "a calculated one from the Alexandria database"}, "values": {"neel_temperature_K": null, "mean_field_temperature_K": null, "curie_weiss_temperature_K": -208, "model_keeps_the_order": false, "magnon_bandwidth_meV": null, "mean_spins_with_what_they_induce_μB": {"Fe1": 4.93, "Fe2": 4.93}, "chief_couplings": [{"pair": "Fe1–Fe2", "distance_Å": 5.33, "neighbours": 1, "spins": "parallel", "J_meV": -3.5}, {"pair": "Fe1–Fe2", "distance_Å": 5.33, "neighbours": 1, "spins": "opposed", "J_meV": -1.95}, {"pair": "Fe1–Fe2", "distance_Å": 5.39, "neighbours": 1, "spins": "parallel", "J_meV": -2.73}, {"pair": "Fe1–Fe2", "distance_Å": 5.39, "neighbours": 1, "spins": "opposed", "J_meV": -1.92}, {"pair": "Fe1–Fe2", "distance_Å": 5.45, "neighbours": 1, "spins": "opposed", "J_meV": -3.71}, {"pair": "Fe1–Fe2", "distance_Å": 5.48, "neighbours": 1, "spins": "opposed", "J_meV": -3.31}, {"pair": "Fe1–Fe2", "distance_Å": 5.48, "neighbours": 1, "spins": "parallel", "J_meV": -1.98}, {"pair": "Fe2–Fe2", "distance_Å": 5.35, "neighbours": 2, "spins": "opposed", "J_meV": -3.1}, {"pair": "Fe1–Fe1", "distance_Å": 5.46, "neighbours": 2, "spins": "parallel", "J_meV": -3.34}, {"pair": "Fe1–Fe1", "distance_Å": 7.68, "neighbours": 2, "spins": "opposed", "J_meV": -4.18}]}, "ground_state": {"method": "r²SCAN+U", "program": "dft", "energy_above_hull_meV_per_atom": 101, "magnetic_order": "antiferromagnetic"}, "notes_on_the_results": {"notes": ["In this calculation it is an insulator. The moments on O3 (0.11 μB), O4 (0.12 μB), O7 (0.13 μB), O8 (0.11 μB) and O12 (0.15 μB) count as induced, and not as spins.", "All of one atom's couplings add up to: Fe1 +21.5, Fe2 +23.7 meV. In such a sum each counts as positive where it favours this order. The model fades them out between 7 and 14 Å, and each sum is of the faded ones, though the chief couplings are given whole. Couplings that aren't listed change these sums markedly. In the model, parallel spins lie 38 meV per spin above this order, with the structure held.", "Cooled in UppASD, the model ends in a spiral or canted state, 0.98 meV per spin below this order. That gain is 7.9% of the cooled state's energy. In that state the Fe1–Fe1 pairs at 5.35 Å that are opposed in this order have a mean cosine of +0.97, and the Fe1–Fe1 pairs at 5.46 Å that are parallel in this order have a mean cosine of −0.97.", "In a classical Monte Carlo (UppASD) the cooled state orders at 63 K, against 100 K in mean field. Since that state isn't the collinear order that was calculated, neither of its temperatures is given as a value. Couplings from small turns may not hold so far from the calculated order, so they suggest only that turning some spins would lower it.", "In our tests this response put near neighbours' couplings up to about 4 meV too far in favour of the order that it started from. With couplings as weak as these, that can decide whether the order is stable, and raise its temperature and its magnons' energies and speeds."]}, "run_times": {"this_property": ["r²SCAN single point (38 atoms, 36 k-points, spin-polarised, light settings): 32 s on 16 vCPUs (AMD EPYC).", "r²SCAN single point with exchange couplings (38 atoms, 48 k-points, spin-polarised): 12 min on 32 vCPUs (AMD EPYC).", "UppASD, classical Heisenberg Monte Carlo temperature scan with the model's ground state (4 spins and 172 couplings per cell, supercells of some thousands of spins): 31 s on 16 vCPUs (AMD EPYC).", "Together these used 6.7 vCPU-hours."]}}